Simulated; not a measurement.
{"formula": "NiCoVS4", "space_group": "Imma", "property": "electric field gradients and quadrupole couplings", "method": {"name": "r²SCAN", "program": "our DFT code", "known_error": "In our tests on 74 crystals, none a known magnet or with a U, 83 quadrupole couplings lay typically 10% from the measured ones, but small ones can be far off, and in four salts with nearly degenerate d orbitals Fe's Mössbauer splittings were mostly 1.6 to 3 times too large."}, "notes": ["The gradients are for atoms at rest. Vzz is the tensor's principal value of largest size. A coupling is the size of eQVzz/h, for the isotope's tabulated quadrupole moment Q (Stone, IAEA, INDC(NDS)-0833, 2021). A site's number counts its element's sites in the structure's order.", "The gradient at Ni is less sure than the known error says. In our repeats of gradients over 0.3 × 10²¹ V/m² that passed our other checks, our DFT code's and VASP's sizes differed by over a quarter at 17 of 48 sites of Ni and 12 of 44 of Ir, against 4% of all others.", "The gradients are those of the magnetic state, whose order, uneven filling of the orbitals or slight distortion can give a site a gradient or an asymmetry that the structure's symmetry forbids. Where it makes a site's atoms differ, the largest is given. An NQR line leaves out the hyperfine field of that order, which would split it.", "The remaining notes are on the crystal's structure and ground state.", "Without a U, r²SCAN can turn an insulating sulfide or selenide with moments into a metal, as r²SCAN did GaV₄S₈ in our tests, though most such metals had no gap in HSE06 either.", "r²SCAN can give a metal moments that are too large, or that the real one lacks, and can choose the wrong order."], "caution": "Some of these results are doubtful; see the notes after them.", "structure": {"cell": {"a": 6.6, "b": 6.871, "c": 9.534}, "sites": [["Ni", "4e", 0, 0.25, 0.6264], ["Co", "4a", 0, 0, 0], ["V", "4c", 0.25, 0.25, 0.25], ["S", "8h", 0, 0.0049, 0.2407], ["S", "8i", 0.2312, 0.25, 0.0011]], "relaxed_in": "r²SCAN", "starting_structure": "a calculated one from the Alexandria database"}, "values": {"sites": {"Ni": {"Vzz_1e21_V_per_m2": -0.67, "asymmetry": 0.2, "isotope": "61Ni", "quadrupole_coupling_size_MHz": 2.64, "highest_NQR_line_MHz": 1.33}, "Co": {"Vzz_1e21_V_per_m2": -2.26, "asymmetry": 0.79, "isotope": "59Co", "quadrupole_coupling_size_MHz": 23.0, "highest_NQR_line_MHz": 4.59}, "V": {"Vzz_1e21_V_per_m2": 2.93, "asymmetry": 0.5, "Vzz_axis": "along a", "isotope": "51V", "quadrupole_coupling_size_MHz": 3.68, "highest_NQR_line_MHz": 0.767}, "S1": {"Vzz_1e21_V_per_m2": 5.1, "asymmetry": 0.34, "isotope": "33S", "quadrupole_coupling_size_MHz": 8.56, "highest_NQR_line_MHz": 4.36}, "S2": {"Vzz_1e21_V_per_m2": -5.03, "asymmetry": 0.06, "isotope": "33S", "quadrupole_coupling_size_MHz": 8.44, "highest_NQR_line_MHz": 4.22}}}, "ground_state": {"method": "r²SCAN", "program": "our DFT code", "energy_above_hull_meV_per_atom": 65, "magnetic_order": "ferrimagnetic"}, "notes_on_the_results": {"notes": ["By Löwdin's projections, V's d orbitals hold 3.74 electrons, and dxy + dx²−y² − (dxz + dyz)/2 − dz² is +0.12, with z along the axis of Vzz. These counts move charge from anions to cations, so they compare only between sites with like neighbours, and to about 0.03 electron. A positive imbalance makes Vzz more positive, but uneven p orbitals, which aren't counted, often outweigh it.", "At Ni, Co, S1 and S2, a coarser mesh of k-points may change the gradient by up to a quarter, or by 0.04 × 10²¹ V/m² where it is small."]}, "run_times": {"this_property": ["Our DFT code, r²SCAN single point with electric field gradients, 2 runs (14 atoms, spin-polarised): 41 s (432 k-points) and 79 s (10×10×10 k-mesh) on 16 vCPUs (AMD EPYC).", "Our DFT code, r²SCAN single point (14 atoms, 432 k-points, spin-polarised): 45 s on 16 vCPUs (AMD EPYC).", "Together these used 44 vCPU-minutes."]}}